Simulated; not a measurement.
{"kind": "a ferroelectric domain wall's energy and its barrier to moving", "material": "GaN", "phase": "wurtzite (P6₃mc), whose non-polar parent has flat hexagonal layers. That phase is assumed, and needn't be the stable one, nor switch in practice", "condition": "a bulk crystal strained across its polar axis, by +1% in both directions, with c relaxed, as in a film", "wall": "180° wall on (10-10), the zigzag inversion boundary IDB*", "method": "Plane-wave PAW DFT at 0 K, with no applied field and no zero-point energy, in our DFT code, whose builds are named with the runs below. The main method is r²SCAN+rVV10, on whose forces the structures were relaxed. The periodic cell has 36 sites and two walls, and is 25 Å long. Its first two vectors are the single domain's, and its third was free, under that domain's own stress, so that the energies are enthalpies. The two domains were joined at a plane and relaxed, from 3 starts. The learned potential PET-MAD then relaxed 15 shaken or shifted copies of one wall, and found no other low form that passed our tests. The step is a climbing elastic band of 7 images, on which one wall moves by 2.78 Å to its next like place, everywhere at once. PET-MAD relaxed 4 starting paths, and DFT 2 of them, with steps that the potential proposed. All that was done again in r²SCAN and PBEsol, each from its own relaxed crystal. The values in LDA and HSE06 are single points on the main method's structures, stretched to each one's own lattice, which tend to agree better than separate relaxations would. Our DFT code's energies are on a 4×6×1 k-mesh through Γ, where the relaxations had it shifted, at a cutoff of 540 eV (510 in HSE06). Its search for lower electronic states was on for each of those points, which were closed shells, without spin. A real wall moves far more easily, by small nuclei and with the help of heat.", "numerical_checks": "In a few early wurtzites and PbTiO₃, VASP's wall energies and barriers on the same structures lay within 3% of these. In 19 walls a search three times as wide changed no energy by over 0.1%, and lowered no barrier by over 3.4 mJ/m² (7%). In short cells of 17 wurtzites and PbTiO₃ the RPA's wall energies lay 3 to 14% over r²SCAN's, and its barriers within 9%. In AgI, CuI and CuBr its energies were 25 to 290% higher, and its barriers up to 41%. In nine fluorites its energies lay within 3%, but for the Pbca wall's, which were about 10 mJ/m² (35 to 71%) lower, and its barriers were up to 54% higher. In longer cells GaN's values moved by under 1%, and the energy and barrier of PbTiO₃'s 90° wall by 1.5 and 11%.", "series": ["The 180° wall on (10-10), the zigzag inversion boundary IDB*, in bulk GaN that is strained across its polar axis, changing the biaxial strain"], "lab_check": "No measured barrier or binding energy was found, nor any directly measured wall energy, so those are unchecked. The main method met five of six marks on walls' structure and gap, which were set beforehand. At GaN's (10-10) wall one domain's Ga layers lie 7.5 pm along c from the other's N layers, against a measured 8 ± 1 (7% less), and the wall expands by 4.7 pm, against 0 ± 4, which is the miss (1.7% of the planes' spacing; Labat et al., doi:10.1021/acsnano.5b03857). That plane is lower than (11-20), as is seen. The gap there is unchanged within 0.4%, where luminescence suggests a fall of 0.55% (arXiv:1607.04036). That met its mark only barely, so small changes of a gap shouldn't be trusted. In GaN with 31% Sc, the steps between facing columns are 2% larger for the metals, and 15% smaller for N, than those imaged in a film that its authors modelled at that share (arXiv:2312.08645).", "wall_energy_mJ_per_m2": {"r²SCAN+rVV10": 322.8, "r²SCAN": 304.2, "PBEsol": 300.5, "LDA": 328.2, "HSE06": 294.0}, "barrier_to_one_step_mJ_per_m2": {"r²SCAN+rVV10": 513.6, "r²SCAN": 510.2, "PBEsol": 491.0, "LDA": 522.0, "HSE06": 511.6}, "agreement": "The methods agree on the sign of the wall's energy, and span 10% of the largest value. The methods agree on the sign of the barrier, and span 6% of the largest value.", "frame": "The wall lies in the xy plane, with the domain A above it and B below, and a step moves it upwards, so that B grows. From the non-polar parent, A's cations are shifted against its anions towards +x, and B's towards −x, and at a 90° wall both towards +z as well. A row is a line of atoms along x.", "in_r²SCAN+rVV10": {"single_domain": {"lattice_Å": {"a": 3.209, "c": 5.149}, "tensile_stress_GPa": {"a": 4.4, "c": 0.0}, "change_of_polarisation_as_the_wall_passes_by_Berry_phases_µC_per_cm2": 260.7}, "expansion_across_the_wall_pm": 5, "offset_of_A's_cation_lattice_from_B's_along_x_and_y_pm": [70, 0], "rows_across_the_wall": {"columns": "element, height above the wall (Å), shift along x (Å) from the middle of its three anions in the basal plane and the two along c", "rows": ["Ga -4.6 -0.621", "Ga -3.7 -0.627", "Ga -1.9 -0.620", "Ga -0.9 -0.495", "Ga 0.9 0.495", "Ga 1.9 0.619", "Ga 3.7 0.627", "Ga 4.6 0.621", "Ga 6.5 0.622"]}, "bonds_and_charges": {"about": "An ion's neighbours are the counter-ions within 1.27 times the mean of its three shortest bonds.", "in_a_domain": {"Ga": {"ions_by_number_of_neighbours": {"4": 2}, "shortest_mean_longest_bond_Å": [1.952, 1.954, 1.955], "least_and_most_Bader_charge": [1.66, 1.66]}, "N": {"least_and_most_Bader_charge": [-1.66, -1.66]}}, "within_2.9_Å_of_the_wall": {"Ga": {"ions_by_number_of_neighbours": {"4": 4}, "shortest_mean_longest_bond_Å": [1.934, 1.949, 1.983], "least_and_most_Bader_charge": [1.66, 1.68]}, "N": {"least_and_most_Bader_charge": [-1.68, -1.66]}}, "the_same_at_the_top_of_the_step": {"Ga": {"ions_by_number_of_neighbours": {"3": 1, "4": 4}, "shortest_mean_longest_bond_Å": [1.899, 1.941, 2.04], "least_and_most_Bader_charge": [1.65, 1.68]}, "N": {"least_and_most_Bader_charge": [-1.7, -1.66]}}}, "step": {"wall's_area_in_the_cell_Å2": 16.5, "images'_energies_meV": [0, 70, 347, 530, 479, 485, 530, 285, 0], "share_of_the_step's_dipole_by_formal_charges": [0.0, 0.06, 0.18, 0.33, 0.44, 0.57, 0.67, 0.85, 1.0], "furthest_move": "Ga, by 0.67 Å", "order": "The cell's 2 moving rows go one after another.", "field_that_would_tilt_every_image_below_the_start_to_first_order_MV_per_cm": 26.0}}, "in_r²SCAN": {"lattice_Å": {"a": 3.216, "c": 5.16}, "tensile_stress_GPa": {"a": 4.3, "c": 0.0}, "change_of_polarisation_as_the_wall_passes_by_Berry_phases_µC_per_cm2": 259.6}, "in_PBEsol": {"lattice_Å": {"a": 3.214, "c": 5.16}, "tensile_stress_GPa": {"a": 4.1, "c": 0.0}, "change_of_polarisation_as_the_wall_passes_by_Berry_phases_µC_per_cm2": 260.1}, "band_edges": {"about": "On the k-mesh, with the potentials lined up in the middles of the domains.", "r²SCAN+rVV10": {"gap_of_a_single_domain_eV": 2.264, "gap_of_the_cell_with_walls_eV": 2.232, "shifts_of_its_valence_and_conduction_edges_eV": [0.05, 0.02]}, "HSE06": {"gap_of_a_single_domain_eV": 3.101, "gap_of_the_cell_with_walls_eV": 3.072, "shifts_of_its_valence_and_conduction_edges_eV": [0.05, 0.02]}}, "structure_in_r²SCAN+rVV10": {"about": "The atoms within 5.5 Å of the plane where the domains were joined, in Å.", "cell": [[5.149, 0.0, 0.0], [0.0, 3.209, 0.0], [0.0, 1.604, 25.106]], "atoms": ["Ga -0.355 1.605 -4.645", "N 2.841 1.605 -4.650", "Ga 2.215 0.000 -3.731", "N 0.265 0.000 -3.722", "Ga -0.355 0.000 -1.859", "N 2.848 0.000 -1.875", "Ga 2.238 1.605 -0.978", "N 0.255 1.605 -0.967", "Ga 0.325 1.605 0.990", "N 2.308 1.605 0.980", "Ga 2.917 3.209 1.872", "N -0.286 3.209 1.888", "Ga 0.348 3.209 3.743", "N 2.297 3.209 3.734", "Ga 2.917 1.605 4.659", "N -0.278 1.605 4.662"]}, "run_times": ["r²SCAN+rVV10 relaxation of the unit cell in our DFT code, with starts or steps proposed by the learned potential PET-MAD, and its Berry phases, 2 runs (4 atoms): 25 to 31 s each on 8 vCPUs (AMD EPYC).", "r²SCAN+rVV10 relaxations and elastic bands of a clean wall in our DFT code, with starts or steps proposed by the learned potential PET-MAD (36 atoms): 481 s on 8 vCPUs (AMD EPYC).", "r²SCAN+rVV10 single points in our DFT code, with a search for lower electronic states (36 atoms): 40 s on 8 vCPUs (AMD EPYC).", "LDA relaxation of the unit cell in our DFT code, with starts or steps proposed by the learned potential PET-MAD, and its Berry phases, 2 runs (4 atoms): 28 to 34 s each on 8 vCPUs (AMD EPYC).", "LDA single points in our DFT code, with a search for lower electronic states (36 atoms): 26 s on 8 vCPUs (AMD EPYC).", "HSE06 relaxation of the unit cell in our DFT code, with starts or steps proposed by the learned potential PET-MAD, 2 runs (4 atoms): 22 to 28 s each on 8 vCPUs (AMD EPYC).", "HSE06 single points in our DFT code, with a search for lower electronic states (36 atoms): 25 s on one H200.", "r²SCAN relaxation of the unit cell in our DFT code, with starts or steps proposed by the learned potential PET-MAD, and its Berry phases, 2 runs (4 atoms): 25 to 27 s each on 8 vCPUs (AMD EPYC).", "r²SCAN relaxations and elastic bands of a clean wall in our DFT code, with starts or steps proposed by the learned potential PET-MAD (36 atoms): 274 s on 8 vCPUs (AMD EPYC).", "r²SCAN single points in our DFT code, with a search for lower electronic states (36 atoms): 32 s on 8 vCPUs (AMD EPYC).", "PBEsol relaxation of the unit cell in our DFT code, with starts or steps proposed by the learned potential PET-MAD, and its Berry phases, 2 runs (4 atoms): 22 to 23 s each on 8 vCPUs (AMD EPYC).", "PBEsol relaxations and elastic bands of a clean wall in our DFT code, with starts or steps proposed by the learned potential PET-MAD (36 atoms): 407 s on 8 vCPUs (AMD EPYC).", "PBEsol single points in our DFT code, with a search for lower electronic states (36 atoms): 27 s on 8 vCPUs (AMD EPYC)."]}